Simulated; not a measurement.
{"formula": "Tl2Cu2SnS4", "space_group": "Ibam", "property": "relaxed structure and ground state", "method": {"name": "optB86b-vdW", "program": "VASP 6.6.1", "in_general": "The crystal is relaxed with density functional theory in VASP, a plane-wave PAW code, using optB86b-vdW, a nonlocal van der Waals functional, with spin. DFT starts from a learned potential's guess (PET-MAD or PET-OMat) where that lies near the starting structure, and from the starting structure too where the guess goes far. A few collinear magnetic orders are tried wherever a moment survives, and the relaxation keeps the starting symmetry unless such an order lowers it. All this is at 0 K, for perfectly ordered crystals, without zero-point energy, spin–orbit coupling or a Hubbard U. VASP gives the energies, forces and stresses, and our own optimiser moves the atoms and the cell, with the stress corrected for the finite cutoff.", "caveats": ["Spin–orbit coupling, which is left out, may narrow or close this gap. In our tests on 202 insulators with thallium, pooled over methods from PBE and r²SCAN to hybrids and G₀W₀, it took 0.15 eV off the gap in the median, and up to 1.0."]}, "values": {"volume_Å3_per_atom": 22.59, "density_g_per_cm3": 6.39, "formation_energy_eV_per_atom": -0.351, "band_gap_eV": 0.16, "least_direct_gap_eV": 0.6, "magnetic_order": "none"}, "structure": {"cell": {"a": 5.292, "b": 11.382, "c": 13.501}, "sites": [["Tl", "8j", 0.2378, 0.3784, 0], ["Cu", "8g", 0, 0.2757, 0.25], ["Sn", "4a", 0, 0, 0.25], ["S", "16k", 0.2361, 0.1307, 0.1415]], "relaxed_in": "optB86b-vdW", "starting_structure": "a measured one from the Crystallography Open Database", "before_relaxation": {"space_group": "Ibam", "cell": {"a": 5.379, "b": 11.268, "c": 13.413}, "sites": [["Tl", "8j", 0.2345, 0.3784, 0], ["Cu", "8g", 0, 0.2809, 0.25], ["Sn", "4a", 0, 0, 0.25], ["S", "16k", 0.2309, 0.1283, 0.1415]]}}, "measured": ["Measured at 175 K: a = 5.379 Å, b = 11.268 Å and c = 13.413 Å (McGuire et al., Chemistry of Materials, 2005; COD 4000522). The relaxed volume is the same. In the measured cell, the relaxed fractional coordinates put every atom within 0.06 Å of its measured place."], "notes_on_the_results": {"notes": ["Relaxed Tl₂Cu₂SnS₄: space group Ibam, 18 atoms in the primitive cell, 22.59 Å³ per atom, 6.39 g/cm³", "Neighbours: Tl has 8 S at 3.26 to 3.45 Å and 1 Tl at 3.74 Å [TlS₈ cube]. Cu has 4 S (2 at 2.29 and 2 at 2.54 Å) and 2 Cu at 2.71 Å [CuS₄ tetrahedron, uneven bonds, angles 99 to 125°]. Sn has 4 S at 2.43 Å [SnS₄ tetrahedron, angles 105 to 118°]. S has 2 Cu at 2.29 and 2.54 Å, 1 Sn at 2.43 Å and 4 Tl at 3.26 to 3.45 Å. The shortest Cu–Sn distance is 3.14 Å, Tl–Cu 3.79 Å and Tl–Sn 3.90 Å.", "Formation energy: −0.351 eV per atom, from hcp Tl (space group P6_3/mmc), fcc Cu (space group Fm-3m), white Sn (space group I4_1/amd; optB86b-vdW puts this form 23 meV per atom lower than grey Sn) and orthorhombic S₈ (space group Fddd).", "Magnetism: no moments survive from a start with parallel spins.", "Band gap (optB86b-vdW): 0.16 eV, indirect, from a point near k = (0.36, 0, 0) to Γ. The least direct gap is 0.60 eV, at Γ. Spin–orbit coupling, which is left out, may narrow or close this gap. In our tests on 202 insulators with thallium, pooled over methods from PBE and r²SCAN to hybrids and G₀W₀, it took 0.15 eV off the gap in the median, and up to 1.0. Here k is in the reciprocal axes of the conventional cell."]}, "run_times": {"this_calculation": ["VASP, optB86b-vdW single point, 2 runs (18 atoms): 87 s (12 k-points, spin-polarised, light settings) and 2.5 min (96 k-points) on 32 vCPUs (AMD EPYC).", "The learned potential PET-OMat, finite-difference Hessian to precondition DFT's relaxation, 2 runs (18 atoms): 10 to 20 s each on 4 vCPUs.", "VASP, optB86b-vdW relaxation, 2 runs (18 atoms, 5 steps): 6.5 min (72 k-points) and 6.6 min (24 k-points) on 32 vCPUs (AMD EPYC).", "VASP, optB86b-vdW single point with band energies (18 atoms, 72 k-points, bands at 90 k-points): 5.3 min on 32 vCPUs (AMD EPYC).", "Together these used 12 vCPU-hours."]}}